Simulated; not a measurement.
{"title": "SiH₂(g) + H* → SiH₃*, at a surface Ge atom on H-covered Ge(110)", "sort": "insertion in a surface bond", "process": "epitaxy on Ge from the vapour, or its doping, pretreatment or contamination", "equation": "SiH₂(g) + H* → SiH₃*", "surface": "H-covered Ge(110): unreconstructed. Each dangling bond bears H. The site is a surface Ge atom. In the equation, * marks a group on the surface.", "molecules": ["silylene"], "series": [{"series": "insertion in a surface bond, as the crystal changes (reaction: SiH₂(g) + H* → SiH₃*; face: (110); cover of the other sites: H)", "what_changes": "the crystal", "here": "Ge, at a surface Ge atom"}, {"series": "insertion in a surface bond, as the face changes (reaction: SiH₂(g) + H* → SiH₃*; crystal: Ge; cover of the other sites: H; at a surface Ge atom)", "what_changes": "the face", "here": "(110)"}, {"series": "insertion in a surface bond, as the reaction changes (crystal: Ge; face: (110); cover of the other sites: H; at a surface Ge atom)", "what_changes": "the reaction", "here": "SiH₂(g) + H* → SiH₃*"}], "method": {"slab": "The slab has 5 atomic layers, and was built at the bulk's r²SCAN+rVV10 lattice constants. Its lowest layer is held, as is the underside's ending of H. The top's reconstruction and cover were chosen, and weren't tested against others. For this record DFT relaxed all but the 24 held atoms of the slab's 84 (Ge₆₀H₂₄), in a periodic cell of 12.00 by 11.31 Å at 90° (1.36 nm²) that is 27.5 Å high.", "dft": "Plane-wave PAW DFT in our DFT code, with a cutoff of 510 eV (around which the plane waves fade out), a 2×2 mesh of k-points shifted from Γ by 0.5 and 0.5 of a step, Gaussian smearing of 0.02 eV and a dipole correction. Each gas is one molecule in a box, at the same cutoff. Structures were converged on r²SCAN+rVV10's own forces, to 0.03 eV/Å unless a doubt says otherwise, by our optimiser, in which a learned potential only chooses the next point. Each energy is then a single point with a search for lower electronic states, magnetic ones included. The values in HSE06-D3(BJ), rev-vdW-DF2, RPBE and ωB97M-V are such single points on r²SCAN+rVV10's structures, and not those methods' own minima or saddles. RPBE has no dispersion term, so can put a state that dispersion binds, as it does a large adsorbed molecule, far too high.", "search": "Paths were searched with the potential PET-MAD (PET-MAD-S 1.6, learned from r²SCAN without spin), with D3(BJ) added. From 1 choice of reacting atoms it relaxed 80 poses with the bonds half made, tried to climb from 11 of them to saddles, and drove the bonds from 10 other starts, and found 9 paths, repeats included. One of the lowest paths was then tried in DFT. A lower path, or another reaction altogether, may exist. Any barrier between the gas and the path's start wasn't searched for in DFT.", "clusters": "A value “on a cluster” is the slab's in ωB97M-V, plus the named method's less ωB97M-V's on H12Ge4Si, which is cut from each structure around the reacting atoms, with H on its 7 cut bonds. A gas is its own cluster. Those runs are our DFT code's, all-electron and scalar-relativistic, with the functionals in x2c-TZVPPall with added diffuse functions, and with no counterpoise correction. CCSD(T) is on restricted Hartree–Fock orbitals, with a frozen core and frozen natural orbitals, in x2c-TZVPPall, and MP2 adds the step to x2c-QZVPPall with diffuse functions, without extrapolating. Whatever the cluster leaves out, such as most of a molecule's binding by dispersion, stays the hybrid's. As a test of the cut, the change from r²SCAN+rVV10 to ωB97M-V in the reaction energy differs by 0.05 eV between cluster and slab, or 2% of that value.", "zero_point_terms": "They are harmonic, from the vibrations of 10 atoms at and around the reacting bonds, with all the others held. Each is for r²SCAN+rVV10's own states, and needn't suit a method whose value is between others."}, "known_errors": ["This sort of step hasn't been checked against measurements. Where 17 of our saddles' energies from the gas were set against experiments, mostly for small molecules on silicon and metals, r²SCAN+rVV10 was off by 0.38 eV on average (70% of their mean size), and too low in 16. On the same structures the error was 0.30 eV (55%) in rev-vdW-DF2, 0.28 eV (51%) in RPBE.", "In 94 random steps of this kind, a second search with two to four times the tries found a path more than 0.1 eV lower, or one with no barrier, in 6, where barriers averaged 1.0 eV. Six slower ones hadn't ended, and neither search can find a mechanism that wasn't among its routes.", "On our structures, mostly of non-metals, VASP's single points repeated 133 of r²SCAN+rVV10's barriers to 0.008 eV on average (1% of their mean size), and 159 reaction energies to 0.012 eV (1%). A finer k-mesh moved such values by under 0.01 eV on average (under 1%), and by 0.17 eV at most.", "Energies are electronic ones, extrapolated to no smearing, with no zero-point, thermal or entropy terms and no spin–orbit coupling. They hold for this slab and coverage, and the slab's size wasn't varied for this case."], "doubts": ["Some of these results are doubtful; see the notes after them."], "reacting_bonds": {"site_and_mechanism": "the Si atom enters the Ge–H bond", "bonds_to_form": ["Si85–Ge8", "Si85–H83"], "bonds_to_break": ["Ge8–H83"]}, "outcome": "No barrier was found along this path. DFT followed it downhill to the reacted state. It starts 0.16 eV below the reactants apart, with the gas's nearest atom 3.0 Å from one of the surface's.", "values": [{"quantity": "barrier from the path's start to its end", "definition": "No saddle was found, in r²SCAN+rVV10. The other methods didn't test that.", "eV": {"r²SCAN+rVV10": 0.0}}, {"quantity": "reaction energy", "definition": "The energy of the path's end less that of the reactants apart. It's negative where the step releases energy. The product is the minimum in which this path ends, and may not be the lowest.", "eV": {"r²SCAN+rVV10": -3.04, "CCSD(T) on a cluster": -2.82, "HSE06-D3(BJ)": -3.09, "rev-vdW-DF2": -2.79, "RPBE": -2.44, "ωB97M-V": -2.76}, "agreement": "The slab's 4 methods with dispersion agree on the sign, and span 0.33 eV, or 11% of r²SCAN+rVV10's value. RPBE, without dispersion, has the same sign as r²SCAN+rVV10.", "zero_point_term_to_add_eV": {"r²SCAN+rVV10": 0.16}}], "states": {"about": "All of these are r²SCAN+rVV10's, unless a key names another method. An atom's number is its place in the cell, and a bonded neighbour is any atom within about 1.3 times the sum of the covalent radii, which at a saddle can be a mere contact. Energies count from the surface before the step, with any arriving gas far away. Stiff vibrations are the harmonic ones above 1300 cm⁻¹, of the atoms around the reacting bonds alone. Bader's charges are left out where their basins were doubtful, and on a slab with covalent bonds between like atoms, where their signs can mislead. Löwdin's are on another scale, and are too positive by the electrons that their orbitals miss, as their mean shows. A slab's gap and edges are those of the whole thin slab at its k-points, surface states and underside included, so they aren't the material's own. Those points omit Γ, so they can overstate even the slab's gap, and serve only to compare states. Where a molecule has no bound empty level, its LUMO is a state of its box. The dipole is the whole cell's, and is positive where its positive end is on top.", "in_order": [{"state": "the surface before the step", "is": "a minimum", "lengths_Å": {"Ge8–H83": 1.54}, "stiff_vibrations_per_cm": [2039, 2039, 2045], "bonded_neighbours_Å": {"Ge8": "H83 1.54, Ge5 2.43, Ge4 2.43, Ge20 2.44", "H83": "Ge8 1.54"}, "loewdin_charges_e": {"Ge8": 0.09, "H83": -0.02, "mean of all atoms": 0.03}, "gap_eV": {"r²SCAN+rVV10": 2.12, "HSE06-D3(BJ)": 2.48}, "band_edges_from_the_vacuum_eV": {"r²SCAN+rVV10": {"highest_filled": -4.96, "lowest_empty": -2.84}, "HSE06-D3(BJ)": {"highest_filled": -5.13, "lowest_empty": -2.65}}, "dipole_e_Å": 0.01}, {"state": "the arriving gas", "is": "a molecule of SiH₂", "stiff_vibrations_per_cm": [2040, 2044], "bonded_neighbours_Å": {"Si85": "H87 1.52, H86 1.52"}, "loewdin_charges_e": {"Si85": 0.29, "mean of all atoms": 0.05}, "homo_lumo_gap_eV": {"r²SCAN+rVV10": 2.58, "HSE06-D3(BJ)": 3.01}}, {"state": "the path's start", "is": "no minimum, but the point from which DFT's free relaxation began, as the potential's search placed it", "energy_eV": -0.16, "lengths_Å": {"Si85–Ge8": 4.14, "Si85–H83": 3.02, "Ge8–H83": 1.55}}, {"state": "the path's end", "is": "a minimum", "energy_eV": -3.04, "lengths_Å": {"Si85–Ge8": 2.39, "Si85–H83": 1.48, "Ge8–H83": 3.3}, "stiff_vibrations_per_cm": [2032, 2038, 2198, 2212, 2226], "bonded_neighbours_Å": {"Ge8": "Si85 2.39, Ge4 2.44, Ge5 2.44, Ge20 2.45", "H83": "Si85 1.48", "Si85": "H83 1.48, H87 1.49, H86 1.49, Ge8 2.39"}, "loewdin_charges_e": {"Ge8": -0.03, "H83": -0.07, "Si85": 0.43, "mean of all atoms": 0.03}, "gap_eV": {"r²SCAN+rVV10": 2.1, "HSE06-D3(BJ)": 2.46}, "dipole_e_Å": 0.0}]}, "structures": {"about": "Positions in Å of the reacting groups and the atoms that hold them, with the vacuum along +z. The slab is periodic in its plane, so two bonded atoms may be printed a cell apart. The minima and saddles are r²SCAN+rVV10's.", "the path's start": "Ge4 1.99 4.24 15.21; Ge5 6.01 4.24 15.20; Ge8 4.00 5.61 15.22; Ge20 4.00 7.07 13.26; H83 4.00 6.45 16.53; Si85 3.52 5.43 19.34; H86 3.54 3.92 19.13; H87 4.94 5.40 19.88", "the path's end": "Ge4 2.01 4.25 15.19; Ge5 6.00 4.24 15.17; Ge8 4.01 5.65 15.24; Ge20 4.00 7.08 13.25; H83 3.41 7.84 17.63; Si85 4.18 6.59 17.42; H86 3.67 5.55 18.35; H87 5.61 6.84 17.74"}, "notes_on_the_results": {"doubts": ["The single point of the arriving gas has a force of 0.24 eV/Å, where the run that made its structure had 0.01."]}, "run_times": ["relaxations with the learned potential PET-MAD and D3(BJ) (84 atoms): 24 s on 8 vCPUs (AMD EPYC).", "search for the step's paths with the learned potential PET-MAD and D3(BJ) (87 atoms): 1,078 s on 16 vCPUs (AMD EPYC).", "r²SCAN+rVV10 relaxation in our DFT code, with the learned potential PET-MAD choosing the steps, 2 runs (84 to 87 atoms): 66 to 290 s each on 16 vCPUs (AMD EPYC).", "r²SCAN+rVV10 single point in our DFT code, with a search for lower electronic states, 4 runs (84 to 87 atoms): 121 to 631 s each on 16 vCPUs (AMD EPYC, Intel Xeon).", "r²SCAN+rVV10 relaxation of a molecule in our DFT code, with the learned potential PET-MAD choosing the steps (3 atoms): 16 s on 8 vCPUs (AMD EPYC).", "r²SCAN+rVV10 single point of a molecule in our DFT code, with a search for lower electronic states (3 atoms): 55 s on 8 vCPUs (AMD EPYC).", "r²SCAN+rVV10 search for saddles and their ends in our DFT code, with the learned potential PET-MAD choosing the steps (87 atoms): 439 s on 16 vCPUs (AMD EPYC).", "rev-vdW-DF2 single point of a molecule in our DFT code, with a search for lower electronic states (3 atoms): 14 s on 8 vCPUs (AMD EPYC).", "RPBE single point of a molecule in our DFT code, with a search for lower electronic states (3 atoms): 8 s on 8 vCPUs (AMD EPYC).", "HSE06-D3(BJ) single point of a molecule in our DFT code, with a search for lower electronic states (3 atoms): 20 s on 8 vCPUs (AMD EPYC).", "ωB97M-V single point of a molecule in our DFT code, with a search for lower electronic states (3 atoms): 45 s on 8 vCPUs (AMD EPYC).", "rev-vdW-DF2 single point in our DFT code, with a search for lower electronic states, 2 runs (84 to 87 atoms): 66 to 148 s each on 16 vCPUs (AMD EPYC).", "RPBE single point in our DFT code, with a search for lower electronic states, 2 runs (84 to 87 atoms): 113 to 137 s each on 16 vCPUs (AMD EPYC, Intel Xeon).", "HSE06-D3(BJ) single point in our DFT code, with a search for lower electronic states, 2 runs (84 to 87 atoms): 19 to 21 s each on one H200.", "ωB97M-V single point in our DFT code, with a search for lower electronic states, 2 runs (84 to 87 atoms): 58 s each on one H200.", "r²SCAN+rVV10 force constants by finite differences in our DFT code, 2 runs (84 to 87 atoms): 658 to 1,172 s each on 16 vCPUs (AMD EPYC).", "r²SCAN+rVV10 force constants by finite differences in our DFT code (3 atoms): 43 s on 8 vCPUs (AMD EPYC).", "single points of a molecule or a capped cluster in HSE06-D3(BJ), ωB97M-V, r²SCAN+rVV10, in a triple-zeta basis, in our DFT code, 3 runs (3 to 17 atoms): 4 to 16 s each on 8 vCPUs (AMD EPYC).", "CCSD(T) of a molecule or a capped cluster in a triple-zeta basis, with MP2 in a quadruple-zeta one, in our DFT code, 2 runs (14 to 17 atoms): 47 to 62 s each on 16 vCPUs (AMD EPYC).", "CCSD(T) of a molecule or a capped cluster in a triple-zeta basis, with MP2 in a quadruple-zeta one, in our DFT code (3 atoms): 5 s on 8 vCPUs (AMD EPYC)."]}